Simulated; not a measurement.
{"formula": "Ba3Au4Sb2", "space_group": "C2/m", "property": "band gap", "method": {"name": "HSE06, without phonons or spin–orbit coupling, but for the values that name the coupling", "program": "dft", "known_error": "In our tests HSE06 closed several narrow gaps, of up to 0.3 eV, and an optical one of 0.75 eV. A zero can also be false where the real crystal has a lower symmetry."}, "structure": {"cell": {"a": 12.272, "b": 4.754, "c": 9.494, "beta": 104.89}, "sites": [["Ba", "2a", 0, 0, 0], ["Ba", "4i", 0.3354, 0, 0.3303], ["Au", "4i", 0.0554, 0, 0.3899], ["Au", "4i", 0.2777, 0, 0.9434], ["Sb", "4i", 0.3894, 0, 0.7187]], "relaxed_in": "r²SCAN+rVV10", "starting_structure": "a calculated one from the Alexandria database"}, "values": {"band_gap_eV": 0.0, "band_gap_with_spin_orbit_eV": 0.0}, "ground_state": {"method": "r²SCAN+rVV10", "program": "dft", "energy_above_hull_meV_per_atom": 45, "band_gap_eV": 0.0, "band_gap_with_spin_orbit_eV": 0.0, "magnetic_order": "none"}, "notes_on_the_results": {"notes": ["When HSE06 is made self-consistent with spin–orbit coupling, there is still no gap."]}, "run_times": {"this_property": ["HSE06 single point with band energies (9 atoms, 60 k-points, bands at 4 k-points): 30 s on 16 vCPUs (AMD EPYC).", "r²SCAN+SOC single point with band energies (9 atoms, 98 k-points, with a search for the band edges over many further k-points): 35 s on 16 vCPUs (AMD EPYC).", "HSE06+SOC single point with band energies (9 atoms, 60 k-points, bands at 3 k-points): 2.8 min on 32 vCPUs (AMD EPYC).", "r²SCAN single point (9 atoms, 36 k-points): 8 s on 4 vCPUs (AMD EPYC).", "r²SCAN single point (9 atoms, 384 k-points): 16 s on 16 vCPUs (AMD EPYC).", "r²SCAN single point with band energies (9 atoms, 192 k-points, bands at 229 k-points): 15 s on 16 vCPUs (AMD EPYC).", "Together these used 1.9 vCPU-hours."]}}